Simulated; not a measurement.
{"formula": "Cs2PuCl5", "space_group": "Pnma", "property": "Bader charges", "method": {"name": "r²SCAN+U (U = 1 eV on Pu), with Bader's analysis of the density", "program": "our DFT code", "known_error": "In our tests on over 100 crystals, our DFT code's and VASP's mean charges of an element differed by 0.01 e in the median, and by about 0.3 e at most, in perchlorates, where our DFT code's match a calculation with all the electrons."}, "notes": ["A Bader charge is not an oxidation state: in a salt it's usually smaller, and in an alloy it also counts how the atoms share the space.", "Our own script averages the atoms' charges, and gives any maximum of the density on a bond between two like atoms of a non-metal or metalloid to those atoms.", "The values leave out spin–orbit coupling.", "The remaining notes are on the crystal's structure and ground state.", "With spin–orbit coupling a gap in r²SCAN+U is usually too narrow, so it needn't be nearer the real one than the gap without.", "r²SCAN+U can choose the wrong magnetic order, or give one to a crystal that really has none."], "caution": "The crystal's structure or ground state is in some doubt; see the notes after the results.", "structure": {"cell": {"a": 9.703, "b": 7.648, "c": 15.441}, "sites": [["Cs", "4c", 0.0281, 0.25, 0.2103], ["Cs", "4c", 0.3312, 0.25, 0.9166], ["Pu", "4c", 0.3145, 0.25, 0.5661], ["Cl", "4a", 0, 0, 0], ["Cl", "4c", 0.2094, 0.25, 0.4029], ["Cl", "4c", 0.4767, 0.25, 0.7064], ["Cl", "8d", 0.1542, 0.5121, 0.6184]], "relaxed_in": "r²SCAN+U (U = 1 eV on Pu)", "starting_structure": "a calculated one from the Alexandria database"}, "values": {"mean_charges_e": {"Cs": 0.89, "Pu": 2.04, "Cl": -0.76}, "mean_basin_volumes_Å3": {"Cs": 40.3, "Pu": 20.3, "Cl": 35.8}}, "ground_state": {"method": "r²SCAN+U", "program": "our DFT code", "energy_above_hull_meV_per_atom": 1, "magnetic_order": "ferromagnetic", "kind_of_order_is_decided_in_this_method": false}, "notes_on_the_results": {"notes": ["The basins leave out 2% of the cell, where the density is under 0.001 electrons per bohr³.", "The remaining notes are on the crystal's structure and ground state.", "The ground state's moments on plutonium are the spins alone, without the orbital moments that spin–orbit coupling brings. The real moments on plutonium, and their order, may be quite different, or they may vanish.", "The magnetic order is undecided, since the lowest states are too close to rank with confidence.", "An order of the f orbitals shifts atoms by up to 0.04 Å, which is averaged out in the structure that is given.", "The ground state's band edges weren't searched for again with spin–orbit coupling, so its gap with that may be too wide."]}, "run_times": {"this_property": ["Our DFT code, r²SCAN+U single point with Bader charges (32 atoms, 36 k-points, spin-polarised): 5.3 min on 16 vCPUs (Intel Xeon)."]}}